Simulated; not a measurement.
{"formula": "NbON", "space_group": "P2_1/c", "property": "point defect", "of": {"defect": "Ti on Nb's site"}, "method": {"name": "r²SCAN supercell at one k-point, searched from several starting structures in PBEsol, relaxed in VASP, given its energies by single points in our DFT code, corrected for its size, and set against HSE06's band edges", "program": "VASP 6.6.1 for the supercells' structures, with our DFT code for their energies, our DFT code for the band edges and the permittivity, and pydefect 0.10.1 for the correction", "known_error": "Twenty-four acceptors' levels were 0.26 eV from measured ones on average, and mostly too deep; formation energies were 0.5 eV off for Schottky and Frenkel pairs, nearly all in halides, and a like calculation of neutral oxygen vacancies was 0.8 eV off. All those tests but the oxygen vacancies' had VASP's energies for the supercells, and not our DFT code's. The cells weren't relaxed again in our DFT code, which would usually change the energies only slightly."}, "notes": ["Charges from +1 to −1 were calculated, in a supercell of 96 atoms whose images lie 10.4 Å apart. There, at one mean-value k-point, away from Γ, VASP relaxed nine defect structures with PBEsol, and then, with r²SCAN, the best at each charge that the defect held. A relaxation stops, often at its first step in the second functional, once it is predicted to gain under 4 meV more in the first or 8 meV in the second, and that gain is counted. One that runs out of steps may have up to 50 meV left. The size correction (after Kumagai and Oba) uses a static permittivity of 22 to 40 by axis.", "Where Ti has a partly filled d or f shell, its levels are less sure, since r²SCAN misplaces such a shell.", "The remaining notes are on the crystal's structure and ground state.", "The gap in r²SCAN is typically 20 to 30% too narrow, by our tests."], "caution": "Some of these results are doubtful; see the notes after them.", "structure": {"cell": {"a": 4.982, "b": 5.04, "c": 5.197, "beta": 99.72}, "sites": [["Nb", "4e", 0.2074, 0.0483, 0.2804], ["O", "4e", 0.4394, 0.1782, 0.6503], ["N", "4e", 0.0547, 0.7451, 0.5253]], "relaxed_in": "r²SCAN", "starting_structure": "a measured one from the Crystallography Open Database"}, "values": {"host_band_gap_eV": 2.76, "stable_charges": [0, -1], "transition_levels": [{"charges": "0/-1", "above_valence_band_eV": 0.58, "below_conduction_band_eV": 2.18}], "formation_energy_with_fermi_level_at_valence_band_top_eV": {"+1": null, "0": 2.81, "-1": 3.4}, "formation_energy_with_fermi_level_in_mid_gap_eV": 2.02, "growth_for_these_energies": {"chemical_potentials_from_elements_at_0_K_eV": {"Ti": -3.57, "Nb": -1.87}, "in_equilibrium_with": ["solid Nb₅N₆ from the Materials Project", "solid Nb₁₂O₂₉ from the Materials Project", "solid TiNb₉N₁₂ from our own calculations"]}, "unpaired_electrons": {"0": 1, "-1": 0}}, "ground_state": {"method": "r²SCAN", "program": "our DFT code", "energy_above_hull_meV_per_atom": 0, "magnetic_order": "none"}, "notes_on_the_results": {"notes": ["Aligned by the mean electrostatic potential, HSE06's valence-band top lies 0.52 eV below r²SCAN's, and its conduction-band bottom 0.29 eV above r²SCAN's, whose gap is 1.95 eV with the supercell's settings. Unless it is said below, a deep level stays put while those edges move, so its depth changes by that edge's shift.", "The formation energies and levels are from single points in our DFT code with r²SCAN, at the same k-point, on the structures that VASP relaxed: the perfect cell's and the defect's at charges of +1, 0 and −1, and also as the trapped hole distorts it. The elements' energies are our DFT code's too, as the chemical potentials are. The structures, the spins, the orbitals that decide which states count and the relaxation that follows a capture are VASP's. So are r²SCAN's own gap and band edges above.", "At a charge of −1, it has 3 O at 1.95 to 2.13 Å and 4 N at 2.05 to 2.18 Å, where Nb had 3 O at 1.99 to 2.17 Å and 4 N at 2.04 to 2.20 Å. At a charge of 0, with one unpaired electron and 39% of the atoms' spin on two N, it has 3 O at 1.94 to 2.11 Å and 4 N at 2.02 to 2.23 Å, where Nb had 3 O at 1.99 to 2.17 Å and 4 N at 2.04 to 2.20 Å.", "By these energies the crystal can't form from N₂ and O₂ at 1000 K and 1 bar (−1.03 eV for N and −1.10 eV for O), so the growth that needs the least of those gases is taken, whether or not it is the best.", "The following capture's numbers are only for information, and aren't settled, since its level may in truth be shallow. At a charge of 0 the defect can capture an electron from the conduction-band bottom, which frees 2.18 eV. The atoms then move, by 0.9 amu^½ Å in mass-weighted distance, and give 0.31 eV to phonons, so the emission peaks at 1.87 eV. Of that relaxation, 0.13 eV is the correction for the cell's size, mostly for the ions' polarisation beyond it. The motion and its forces are only those within the cell. By the forces that set off that motion, the phonons' mean energy is 63 meV, and so the Huang–Rhys factor is 4.9. That makes the band 0.33 eV wide at half its height in the cold, and 0.36 eV at 300 K. The two states' parabolas cross 2.8 eV up, which is the classical barrier to capture without light. Any error in HSE06's gap passes into these energies.", "At a charge of +1, where it isn't stable, the last carriers may be the band's own, which only so small a cell holds near the defect. The depth of the level (0/−1) is nearly all the valence-band top's move to HSE06's and the size correction, so it may in truth be shallow. Only the nearest neighbours are listed, so longer bonds may be left out. In such a compound of Nb, HSE06's gap may be too wide as well as too narrow, and the levels' depths err with it. The edges' error also passes into the formation energies of charged states, and of those with a shallow or localised carrier.", "With two or more holes, this defect may have a lower structure than the search found, since two O atoms can then bond, and not every pair was tried. So the values that this is likeliest to change aren't given, and the others are for the structures that were found."]}, "run_times": {"this_property": ["Our DFT code, r²SCAN single point, 6 runs: from 10 s (12 atoms, 80 k-points) to 78 s (96 atoms, 1 k-point, spin-polarised) on 4 vCPUs (Intel Xeon), summing to 4.8 min.", "Our DFT code, HSE06 single point with band energies (12 atoms, 80 k-points, bands at 5 k-points): 65 s on 16 vCPUs (AMD EPYC).", "Our DFT code, r²SCAN single point with band energies, 2 runs (12 atoms, 160 k-points): 11 s (bands at 4 k-points) and 14 s (bands at 18 k-points) on 4 vCPUs.", "Our DFT code, r²SCAN DFPT Γ-point phonons, permittivity and Born charges with their ground state (12 atoms, 120 k-points, further k-points of its own for the field's response): 26 s on 16 vCPUs (AMD EPYC).", "pydefect, finite-size charge corrections, 21 runs: 2 to 5 s each on 4 vCPUs (AMD EPYC), summing to 63 s.", "Its runs, timed or not, include those on the perfect crystal, and any on an element, but not those behind its hull of competing phases."]}}